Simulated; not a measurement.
{"formula": "Ti2TaW", "space_group": "Imma", "property": "electric field gradients and quadrupole couplings", "method": {"name": "r²SCAN", "program": "dft", "known_error": "In our tests on 74 crystals, none a known magnet or with a U, 83 quadrupole couplings lay typically 10% from the measured ones, but small ones can be far off, and in four salts with nearly degenerate d orbitals Fe's Mössbauer splittings were mostly 1.6 to 3 times too large."}, "notes": ["The gradients are for atoms at rest. Vzz is the tensor's principal value of largest size. A coupling is the size of eQVzz/h, for the isotope's tabulated quadrupole moment Q (Stone, IAEA, INDC(NDS)-0833, 2021). A site's number counts its element's sites in the structure's order.", "Spin–orbit coupling is left out, which can move the gradients at and beside Ta and W. In our tests it moved some heavy elements' by next to nothing, and Bi's in Bi₂Se₃ by over half.", "We haven't compared a gradient at W with measurement, so the known error doesn't cover it.", "The gradients are those of the magnetic state, whose order, uneven filling of the orbitals or slight distortion can give a site a gradient or an asymmetry that the structure's symmetry forbids. Where it makes a site's atoms differ, the largest is given. An NQR line leaves out the hyperfine field of that order, which would split it.", "The remaining notes are on the crystal's structure and ground state.", "r²SCAN can give a metal moments that are too large, or that the real one lacks, and can choose the wrong order."], "caution": "Some of these results are doubtful; see the notes after them.", "values": {"sites": {"Ti1": {"Vzz_1e21_V_per_m2": 0.65, "asymmetry": 0.07, "Vzz_axis": "along b", "isotope": "49Ti", "quadrupole_coupling_size_MHz": 3.9, "highest_NQR_line_MHz": 0.835}, "Ti2": {"Vzz_1e21_V_per_m2": 1.27, "asymmetry": 0.23, "Vzz_axis": "along a", "isotope": "49Ti", "quadrupole_coupling_size_MHz": 7.58, "highest_NQR_line_MHz": 1.62}, "Ta": {"Vzz_1e21_V_per_m2": 5.02, "asymmetry": 0.99, "isotope": "181Ta", "quadrupole_coupling_size_MHz": 385, "highest_NQR_line_MHz": 73.8}, "W": {"Vzz_1e21_V_per_m2": -5.01, "asymmetry": 0.03}}}, "structure": {"cell": {"a": 4.541, "b": 4.594, "c": 13.061}, "sites": [["Ti", "4e", 0, 0.25, 0.1799], ["Ti", "4e", 0, 0.25, 0.6825], ["Ta", "4e", 0, 0.25, 0.9412], ["W", "4e", 0, 0.25, 0.4412]], "relaxed_in": "r²SCAN", "starting_structure": "a calculated one from the Alexandria database"}, "ground_state": {"method": "r²SCAN", "program": "dft", "energy_above_hull_meV_per_atom": 106, "magnetic_order": "ferromagnetic", "kind_of_order_is_decided_in_this_method": false}, "notes_on_the_results": {"notes": ["At Ta and W, a coarser mesh of k-points may change the gradient by up to a quarter, or by 0.04 × 10²¹ V/m² where it is small.", "Where the asymmetry is near 1, Vzz's sign and axis say little.", "The remaining notes are on the crystal's structure and ground state.", "The crystal's relaxation began in space group C2/m with 8 atoms in the primitive cell, and ended within 0.03 Å of the higher symmetry of space group Imma.", "The magnetic order is undecided, since the lowest states are too close to rank with confidence."]}, "run_times": {"this_property": ["r²SCAN single point with electric field gradients, 2 runs (8 atoms, spin-polarised): 30 s (1,536 k-points) and 61 s (3,087 k-points) on 16 vCPUs (AMD EPYC)."]}}